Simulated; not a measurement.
{"formula": "Yb2MgS4", "space_group": "Fd-3m", "property": "orbital make-up of the electronic states", "method": {"name": "r²SCAN, with Löwdin's projections of the states", "program": "our DFT code", "known_error": "In our tests on 61 crystals, our DFT code and VASP agreed within 0.05 eV on a centre and 1 point on a share nine times in ten, but another choice of orbitals often changes a share by 10 to 60% of itself, and typically moves a centre by 0.1 eV, or by 0.3 for an early metal's d and 0.7 for a metal's p."}, "notes": ["Our DFT code projects the states on free atoms' orbitals, made orthogonal by Löwdin's method, and our own script averages over energy, so counts and shares are approximate.", "A shell's centre is the mean energy of the middle 80% of its filled states, over all its element's atoms, and its marks are the means around their 10% and 90% points. Its count includes its share of the bonds, so a formally empty shell has one too.", "Energies are from the valence-band top, and states are counted down to −12 eV, or −17 for Yb 5d and S 3p. A shell may have gaps between its marks, so its centre is a mean and needn't be a level. Weight in a distant band can pull a mark far out, and the centre too.", "The shares of the highest filled and the lowest empty state are means over any states that are degenerate with them. Those within 0.3 eV can differ, since a flatter band nearby can outweigh that state.", "The rest of the states lies in shells that aren't named, such as most elements' outer s, or in no orbital, as between the atoms. Most metals' empty p shells aren't projected on, so their neighbours' counts and shares take in part of that weight.", "The d shell of Yb is wide enough to take in part of the neighbours' states, so its weight in the filled states can be too high.", "These states are calculated without spin–orbit coupling, which would split Yb 4f.", "The remaining notes are on the crystal's structure and ground state.", "r²SCAN binds trivalent Yb too weakly, by about 0.6 eV for each Yb atom beyond its usual error, and divalent YbCl₂ by 0.4, in our tests against measurement. It also puts Yb's filled 4f levels too high, which narrows the gap of a compound of divalent Yb or closes it.", "Beside the open 4f shell of trivalent Ce, Eu or Yb, the gap in r²SCAN usually opens at the 4f levels, and was 4 to 8 times too narrow in our tests on five oxides.", "r²SCAN can choose the wrong magnetic order, or give one to a crystal that really has none."], "caution": "The crystal's structure or ground state is in some doubt; see the notes after the results.", "values": {"filled_shells": {"Yb 5d": {"electrons_per_atom": 1.9, "centre_eV": null, "lower_mark_eV": null, "upper_mark_eV": -1.1}, "Yb 4f": {"electrons_per_atom": 13.2, "centre_eV": -1.55, "lower_mark_eV": -2.3, "upper_mark_eV": -0.8}, "S 3p": {"electrons_per_atom": 4.8, "centre_eV": -1.74, "lower_mark_eV": -3.1, "upper_mark_eV": -0.5}}, "shares_within_0.3_eV_of_the_valence_band_top_percent": {"S 3p": 60, "Yb 4f": 37, "Yb 5d": 2, "the rest": 2}, "shares_within_0.3_eV_of_the_conduction_band_bottom_percent": {"Yb 4f": 74, "S 3p": 23, "Yb 5d": 2, "the rest": 1}, "shares_of_the_highest_filled_state_percent": {"S 3p": 61, "Yb 4f": 37, "Yb 5d": 1, "the rest": 1}, "shares_of_the_lowest_empty_state_percent": {"Yb 4f": 97, "S 3p": 2, "Yb 5d": 1, "the rest": 1}}, "structure": {"origin_choice": 2, "cell": {"a": 11.009}, "sites": [["Yb", "16c", 0, 0, 0], ["Mg", "8b", 0.375, 0.375, 0.375], ["S", "32e", 0.2453, 0.2453, 0.2453]], "relaxed_in": "r²SCAN", "starting_structure": "a measured one from the Crystallography Open Database"}, "ground_state": {"method": "r²SCAN", "program": "our DFT code", "energy_above_hull_meV_per_atom": 57, "magnetic_order": "antiferromagnetic", "kind_of_order_is_decided_in_this_method": false}, "notes_on_the_results": {"notes": ["Part of Yb 5d lies far down, among the s bands, which pull its lower mark down to −11.6 eV, and can pull its centre too, which comes out at −4.28 eV, so neither is given as a value.", "The remaining notes are on the crystal's structure and ground state.", "Learned potentials relaxed some other structures of this formula and put them higher, and DFT didn't calculate them, so one may still be lower.", "The magnetic order is undecided, since the states that were compared may fill their orbitals differently.", "The ground state's band edges weren't searched for again with spin–orbit coupling, so its gap with that may be too wide."]}, "run_times": {"this_property": ["Our DFT code, r²SCAN single point with density of states (28 atoms, 48 k-points, 245-point k-mesh for the density of states, spin-polarised): 5.1 min on 16 vCPUs (AMD EPYC)."]}}